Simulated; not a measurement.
{"formula": "RbTlCdCl6", "space_group": "P312", "property": "effective masses", "method": {"name": "r²SCAN+rVV10 without spin–orbit coupling or phonons, as the bare bands' conductivity masses, averaged over each edge's carriers at 300 K", "program": "The DFT code and BoltzTraP2 26.3.1", "known_error": "We have no test on bands as narrow as its holes', whose masses depend strongly on the functional, and whose real carriers often hop as small polarons, while in our tests the electrons' masses of 12 semiconductors were 8% off HSE06's."}, "notes": ["A carrier's mass is the harmonic mean over directions.", "The distance to the next band is the least at one k-point, among the states within 0.1 eV of the edge.", "A density-of-states mass gives the effective density of states at 300 K, and can lie under the conductivity mass where a band isn't parabolic.", "Spin–orbit coupling on its heavy atoms can change the masses markedly.", "Values are capped at 50 mₑ. A heavier mass is only rough, and the interpolation's noise can make it far too light.", "Coordinates of k are in the reciprocal axes of the conventional cell.", "The remaining notes are on the crystal's structure and ground state.", "The gap of a halide in r²SCAN+rVV10 is typically 25 to 35% too narrow, by our tests."], "caution": "Some of these results are doubtful; see the notes after them.", "structure": {"cell": {"a": 6.77, "c": 7.071}, "sites": [["Rb", "1a", 0, 0, 0], ["Tl", "1d", "1/3", "2/3", 0.5], ["Cd", "1f", "2/3", "1/3", 0.5], ["Cl", "6l", 0.0026, 0.3736, 0.2864]], "relaxed_in": "r²SCAN+rVV10", "starting_structure": "a calculated one from the Alexandria database"}, "values": {"electron_mass_mₑ": 1.2, "electron_masses_by_direction_mₑ": {"in the ab plane": 1.2, "along c": 1.1}, "electron_density_of_states_mass_mₑ": 1.0, "effective_density_of_conduction_states_at_300_K_per_cm3": 2.6e+19, "conduction_bottom_at": "Γ", "distance_to_the_next_conduction_band_eV": 2.46, "hole_mass_mₑ": 10, "hole_masses_by_direction_mₑ": {"in the ab plane": 7.4, "along c": "over 50"}, "hole_density_of_states_mass_mₑ": 20, "effective_density_of_valence_states_at_300_K_per_cm3": 2.3e+21, "valence_top_at": "near k = (0, 0, 0.33)", "distance_to_the_next_valence_band_eV": 0.0}, "ground_state": {"method": "r²SCAN+rVV10", "program": "dft", "energy_above_hull_meV_per_atom": 16, "magnetic_order": "none"}, "notes_on_the_results": {"notes": ["Holes, whose edge lies at a point near k = (0, 0, 0.33): 7.36 mₑ in the ab plane and 57 along c, with a harmonic mean of 10.4. Their density-of-states mass, with all bands and valleys, is 20.3 mₑ. At the edge's own wavevector, the next band lies 0.02 eV lower. Among the states within 0.1 eV of the edge, that vertical distance falls to zero.", "HSE06 puts the valence top at A, so the holes' masses may differ from these."]}, "run_times": {"this_property": ["r²SCAN+rVV10 single point with band energies, 2 runs (9 atoms, 4×4×4 k-mesh): 16 s (bands at 15 k-points) and 28 s (bands at 34 k-points) on 4 vCPUs.", "r²SCAN+rVV10 single point with band energies, 3 runs (9 atoms, 4×4×4 k-mesh): from 16 s (bands at 145 k-points) to 29 s (bands at 320 k-points) on 16 vCPUs (Intel Xeon), summing to 62 s.", "BoltzTraP2, band interpolation and Boltzmann transport (9 atoms, 8 bands, 162 irreducible k-points): 5 s on 4 vCPUs (Intel Xeon).", "Together these used 20 vCPU-minutes."]}}